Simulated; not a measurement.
{"formula": "AcSnF7", "space_group": "P2_1", "property": "relaxed structure and formation energy", "method": {"name": "r²SCAN", "program": "dft", "known_error": "On oxides and halides in our tests, it missed measured formation enthalpies by 0.07 eV per atom and volumes by 1% on average."}, "notes": ["The values with spin–orbit coupling rest on a further run, with no atom moved. All the others leave it out.", "The hull is built from a list of measured and predicted phases of these elements, in the same method. Most of those were relaxed by a learned potential and then loosely by DFT, which in a few left the potential's cell as it was.", "A label such as F1 counts that element's sites, in the structure's order.", "The formation energy is relative to fcc Ac, grey Sn and F₂ molecules.", "Actinium has no stable isotope, so this crystal is radioactive.", "The gap of a halide in r²SCAN is typically 25 to 35% too narrow, by our tests."], "values": {"formation_energy_eV_per_atom": -3.54, "energy_above_hull_meV_per_atom": 0, "cohesive_energy_eV_per_atom": 4.98, "band_gap_eV": 6.2, "gap_is_direct": true, "least_direct_gap_eV": 6.2, "density_g_per_cm3": 4.97, "volume_Å3_per_atom": 17.79, "magnetic_order": "none", "formation_energy_with_spin_orbit_eV_per_atom": -3.535, "band_gap_with_spin_orbit_eV": 6.17, "least_direct_gap_with_spin_orbit_eV": 6.2, "dimensions_of_bonding": 3, "is_polar": true, "nearest_neighbours_Å": {"Sn–F": 1.96, "Ac–F": 2.41}, "neighbours": {"Ac": "8 F at 2.41 to 2.57 Å", "Sn": "6 F (1 at 1.96, 3 at 1.97 and 2 at 1.98 Å) [SnF₆ octahedron]", "F1, F3, F4, F5, F6 and F7": "1 Sn at 1.96 to 1.98 Å and 1 Ac at 2.49 to 2.57 Å", "F2": "2 Ac at 2.41 and 2.43 Å (141° apart)"}, "lowest_mixture_of_other_formulas": [{"formula": "SnF4", "space_group": "I4/mmm", "share_of_atoms": 0.556, "formation_energy_eV_per_atom": -2.623, "structure_is_from": "the Materials Project"}, {"formula": "AcF3", "space_group": "P6_3cm", "share_of_atoms": 0.444, "formation_energy_eV_per_atom": -4.577, "structure_is_by_analogy": true}], "energy_above_that_mixture_meV_per_atom": -49}, "structure": {"cell": {"a": 6.508, "b": 5.816, "c": 8.639, "beta": 101.76}, "sites": [["Ac", "2a", 0.1651, 0, 0.188], ["Sn", "2a", 0.3049, 0.0121, 0.7212], ["F", "2a", 0.07, 0.7966, 0.7158], ["F", "2a", 0.0779, 0.6473, 0.0389], ["F", "2a", 0.1101, 0.2754, 0.7059], ["F", "2a", 0.2595, -0.0012, 0.4895], ["F", "2a", 0.3523, 0.0281, 0.954], ["F", "2a", 0.4859, 0.2621, 0.2608], ["F", "2a", 0.4656, 0.7327, 0.2776]], "relaxed_in": "r²SCAN", "before_relaxation": {"source": "a guess, made by putting other elements into another crystal's structure, and relaxing or resizing it with learned potentials", "space_group": "P2_1", "cell": {"a": 6.333, "b": 6.007, "c": 8.597, "beta": 102.54}, "sites": [["Ac", "2a", 0.1606, 0, 0.1869], ["Sn", "2a", 0.3066, 0.0118, 0.7202], ["F", "2a", 0.0791, 0.7839, 0.7075], ["F", "2a", 0.0827, 0.6615, 0.0346], ["F", "2a", 0.089, 0.252, 0.6976], ["F", "2a", 0.2729, 0.0018, 0.4875], ["F", "2a", 0.349, 0.0285, 0.9545], ["F", "2a", 0.4643, 0.2829, 0.2524], ["F", "2a", 0.4737, 0.7469, 0.2721]]}}, "notes_on_the_results": {"notes": ["DFT reaches this structure both by itself and after a learned potential has taken the relaxation's first steps. No distortion of lower symmetry was looked for, except any that an order of spins or orbitals brings, so the crystal may be unstable against one.", "Through its 8 F, Ac shares corners with 2 Ac and 6 Sn. Through its 6 F, Sn shares corners with 6 Ac.", "Another structure of this formula, one built by analogy with a form of LaSnF₇, in space group P2_1/c, lies 5 meV per atom below the crystal, which counts as a tie, and has nearly the same volume.", "No moments survive from a start with parallel spins.", "The band gap is direct, at Γ. The valence bands are as high at the zone-boundary point k = (0, 0, 0.5), to within 0.01 eV. Here k is in the reciprocal axes of the conventional cell."]}, "run_times": {"relaxation_and_ground_state": ["The learned potential PET-MAD, first guess at the structure, which DFT may not use (18 atoms): 14 s on 4 vCPUs (AMD EPYC).", "r²SCAN single point, 3 runs (18 atoms): from 25 s (18 k-points) to 2.5 min (36 k-points, spin-polarised) on 4 vCPUs (Intel Xeon), summing to 5.0 min.", "r²SCAN single point (18 atoms, 120 k-points): 48 s on 16 vCPUs (Intel Xeon).", "r²SCAN relaxation, 2 runs (18 atoms): 40 s (24 k-points, 8 steps) and 96 s (36 k-points, 11 steps) on 16 vCPUs (Intel Xeon).", "r²SCAN single point with band energies (18 atoms, 36 k-points, bands at 76 k-points): 34 s on 16 vCPUs (Intel Xeon).", "r²SCAN single point with band energies (18 atoms, 36 k-points, bands at 16 k-points): 66 s on 4 vCPUs (Intel Xeon).", "r²SCAN+SOC single point with band energies (18 atoms, 18 k-points, bands at 15 k-points): 2.1 min on 16 vCPUs (Intel Xeon).", "Together these used 1.9 vCPU-hours."]}}